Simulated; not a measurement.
{"formula": "ZnGaON", "space_group": "Pca2_1", "property": "Seebeck coefficient against doping and temperature", "of": {"carriers": "electrons"}, "method": {"name": "Boltzmann equation at a constant relaxation time, on HSE06's bands with spin–orbit coupling, as our own script fitted them to its levels and r²SCAN's", "program": "The DFT code and BoltzTraP2 26.3.1"}, "notes": ["BoltzTraP2 interpolated the bands from 150 k-points that symmetry leaves distinct, and misses further points near the edges by about 2 meV.", "Each mass is that of one parabolic band with as many electrons and the same conductivity or Seebeck coefficient.", "The values without an axis are for grains of all orientations side by side.", "While one sign of carrier conducts, the coefficient depends on how the relaxation time changes with energy, and not on its length. The second set of values has scattering in proportion to the density of states, which in doped crystals missed measurements by more, nearly always falling short, and sometimes had the wrong sign.", "The highest power factor is sought among the dopings of 10¹⁷ to 10²¹ per cm³ that give the coefficient the carriers' own sign, and leave the Fermi level within 0.5 eV of the gap.", "Doping only moves the Fermi level in the static crystal's bands, which is crude at 10²¹ per cm³. Phonon drag and polarons are left out, and whether the crystal can be so doped or so heated isn't calculated.", "The remaining notes are on the crystal's structure and ground state.", "The gap of an oxide of Zn, Cd, In or tetravalent Sn in r²SCAN is often half the real one."], "caution": "Some of these results are doubtful; see the notes after them.", "structure": {"cell": {"a": 5.561, "b": 6.41, "c": 5.206}, "sites": [["Zn", "4a", 0.0792, 0.1336, 0], ["Ga", "4a", 0.0876, 0.6168, 0.0008], ["O", "4a", 0.0735, 0.1325, 0.3904], ["N", "4a", 0.0905, 0.6184, 0.3694]], "relaxed_in": "r²SCAN", "starting_structure": "a calculated one from the Open Quantum Materials Database"}, "values": {"net_doping_per_cm3": [1e+18, 1e+19, 1e+20, 1e+21], "seebeck_coefficient_microvolt_per_K": {"300 K": [-301, -126, -33, null], "600 K": [-391, -202, -65, null], "900 K": [-445, -252, -95, null]}, "seebeck_coefficient_with_scattering_by_density_of_states_microvolt_per_K": {"300 K": [-252, -90, -16, null], "600 K": [-340, -155, -34, null], "900 K": [-391, -200, -54, null]}, "seebeck_coefficient_by_axis_microvolt_per_K": {"a": {"300 K": [-301, -126, -33, null], "600 K": [-390, -201, -65, null], "900 K": [-444, -252, -94, null]}, "b": {"300 K": [-302, -126, -34, null], "600 K": [-392, -202, -66, null], "900 K": [-446, -253, -96, null]}, "c": {"300 K": [-300, -126, -33, null], "600 K": [-390, -201, -65, null], "900 K": [-444, -251, -94, null]}}, "conductivity_over_relaxation_time_1e18_per_ohm_m_s": {"300 K": [0.12, 1.2, 10, null], "600 K": [0.12, 1.2, 10, null], "900 K": [0.11, 1.1, 10, null]}, "conductivity_over_relaxation_time_by_axis_1e18_per_ohm_m_s": {"a": {"300 K": [0.12, 1.2, 10, null], "600 K": [0.12, 1.2, 10, null], "900 K": [0.11, 1.1, 9.9, null]}, "b": {"300 K": [0.12, 1.2, 10, null], "600 K": [0.12, 1.1, 10, null], "900 K": [0.11, 1.1, 10, null]}, "c": {"300 K": [0.13, 1.2, 11, null], "600 K": [0.12, 1.2, 10, null], "900 K": [0.12, 1.1, 10, null]}}, "fermi_level_above_the_conduction_band_bottom_eV": {"300 K": [-0.02, 0.07, 0.32, null], "600 K": [-0.1, 0.04, 0.31, null], "900 K": [-0.21, -0.01, 0.3, null]}, "conductivity_mass_in_electron_masses": {"300 K": [0.23, 0.23, 0.27, null], "600 K": [0.24, 0.24, 0.28, null], "900 K": [0.25, 0.25, 0.28, null]}, "seebeck_mass_in_electron_masses": {"300 K": [0.22, 0.22, 0.24, null], "600 K": [0.22, 0.23, 0.24, null], "900 K": [0.23, 0.23, 0.24, null]}, "highest_power_factor_over_relaxation_time_1e10_W_per_m_K2_s": {"300 K": 1.9, "600 K": 5.3, "900 K": 9.5}, "doping_at_that_power_factor_per_cm3": {"300 K": 9e+18, "600 K": 3e+19, "900 K": 5e+19}, "seebeck_coefficient_at_that_power_factor_microvolt_per_K": {"300 K": -133, "600 K": -134, "900 K": -134}, "gap_of_these_bands_eV": 2.69}, "ground_state": {"method": "r²SCAN", "program": "dft", "energy_above_hull_meV_per_atom": 10, "magnetic_order": "none"}, "notes_on_the_results": {"notes": ["The bands are r²SCAN's, corrected by a fit to HSE06's own levels at 52 k-points. Near the edges the fit misses a point that is left out of it by about 10 meV, on average.", "The bands have a gap of 2.69 eV, against a gap of 1.72 eV in r²SCAN with spin–orbit coupling.", "Within 0.3 eV of their bottom, the conduction bands have minima at Γ (one valley). Near the valence band's top the fit misses one of HSE06's own levels by 41 meV.", "A null Seebeck coefficient at one doping is where the Fermi level would lie over 0.5 eV beyond the gap, which wasn't calculated.", "The remaining notes are on the crystal's structure and ground state.", "The crystal lies 10 meV per atom above another structure of this formula, one from our own calculations in space group P3m1."], "on_the_method": {"known_error": "In our only tests with gaps over 1 eV in r²SCAN, on three oxides and TiCoSb, whose gaps reach 2.2 eV, it fell short of all 14 measured coefficients, typically by a third."}}, "run_times": {"this_property": ["r²SCAN+SOC single point with band energies, 7 runs (16 atoms, 48 k-points): from 16 s (bands at 10 k-points) to 39 s (bands at 73 k-points) on 16 vCPUs (AMD EPYC), summing to 2.9 min.", "Gaussian-process model of a hybrid's correction to the bands, 4 runs: 1 to 2 s each on 4 vCPUs (AMD EPYC), summing to 5 s.", "HSE06+SOC single point with band energies, 3 runs (16 atoms, 24 k-points, light settings): from 3.7 min (bands at 12 k-points) to 4.8 min (bands at 18 k-points) on 16 vCPUs (AMD EPYC), summing to 12 min.", "BoltzTraP2, band interpolation and Boltzmann transport (16 atoms, 14 bands, 150 irreducible k-points): 9 s on 4 vCPUs (AMD EPYC).", "BoltzTraP2, band interpolation and search for valleys (16 atoms, 14 bands, 150 irreducible k-points): 7 s on 4 vCPUs (AMD EPYC).", "Together these used 4.1 vCPU-hours."]}}